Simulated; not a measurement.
{"fragment": "Cp", "formula": "C5H5", "abbreviations": {"Cp": "cyclopentadienyl, C5H5"}, "face": "Rh(211)", "about": "Part of a network of reactions for the thermal atomic layer deposition of Rh on itself. The slab was cut from the crystal at rev-vdW-DF2's lattice (a = 3.811 Å), and is 8.4 Å thick, with its lowest 50% of atoms held. It has (111) terraces three atoms wide, between (100) steps. In rev-vdW-DF2's tests of this slab with Cl, CO and an adatom, a finer k-mesh than the energies' moved an energy of adsorption by up to 0.02 eV (1.3%), a wider cell (where the site was the same) by 0.006 eV (0.4%), and more held layers by 0.03 eV (1.7%), where the percentages are of those energies' mean size. The clean slab has no moment in rev-vdW-DF2, but r²SCAN+rVV10 has a magnetic state that is 2 meV an atom lower, which isn't used.", "method": "Plane-wave PAW DFT. rev-vdW-DF2 made the structures and vibrations, from starts that learned potentials proposed, and r²SCAN+rVV10, optB88-vdW and RPBE are single points on those structures. optB88-vdW is close kin to rev-vdW-DF2, so their agreement shows little, and RPBE has no dispersion, so it binds large fragments too weakly. A star marks what is adsorbed. Each fragment is alone in its cell on a clean face, where a film that grows is crowded and rough. Energies are electronic, with no zero-point energy unless they say so. The slab is Rh72, with its lowest 36 atoms held, in a cell of 1.07 nm² by 25 Å, with a dipole correction. Its k-mesh is 2×2 shifted for structures and 3×3 for energies, which are extrapolated from a Gaussian smearing of 0.2 eV. Each energy had a search for lower electronic states. rev-vdW-DF2's also tested for a magnet, and the other methods have spin only where it found one. Free molecules and solids were relaxed in rev-vdW-DF2 too, in cells and meshes of their own, and each method has one cutoff for them and the slab. Atoms count as bonded within 1.22 times the sum of their covalent radii plus 0.1 Å, and hollows of different stacking aren't told apart. Wavenumbers are with the slab held still, so by the reduced mass the stretch of a bond to one of its atoms is too low, by up to about half where that atom is much the lighter.", "search": "The learned potential PET-MAD relaxed 112 starts, which were made by docking it at random sites. It then tried 96 changes to the lowest. Another learned potential relaxed 144 more starts. DFT relaxed 5 of the proposed structures.", "known_errors": ["Against 9 binding energies of H, O and small molecules on Ru, Rh and Ir, derived from measurements, the mean absolute error was 0.33 eV (29% of the mean size) in rev-vdW-DF2, 0.49 (43%) in r²SCAN+rVV10, 0.33 (29%) in optB88-vdW and 0.29 (25%) in RPBE. In rev-vdW-DF2, all of them were too strong. RPBE's error is mostly that of NH₃ and two alkanes, which it binds too weakly or not at all. In rev-vdW-DF2, 7 differences between them of over 0.2 eV (0.61 on average) were 25% off, and 100% had the right sign. So rev-vdW-DF2 missed our pass mark (0.2 eV and 25%, with differences under 50% off and 85% right in sign). Trends between faces are barely tested. No measured case had a halogen, a precursor or a large ligand, or was on Mo or a compound.", "A random 75 early fragments were searched again, about three times as hard and from another seed. In rev-vdW-DF2 that found a state over 0.1 eV lower (3% of a mean formation energy) in 6 of them, by at most 0.8 eV. The larger ones among them had had about 50 to 65 starts on PET-MAD, where later ones have 112."], "first_starts_that_became_something_else_on_PET-MAD": {"cyclo[CCHCHCHCH]* + H*": 8}, "formation_energy_eV": {"reaction": "5 CH4(g) → (Cp)* + 7.5 H2(g)", "rev-vdW-DF2": 3.47, "r²SCAN+rVV10": 3.93, "optB88-vdW": 3.55, "RPBE": 5.26, "range": "1.79 eV, 44% of their mean size (0.46 eV without RPBE)", "signs": "agree"}, "in_rev-vdW-DF2": {"bonded": "C to 1 Rh (×5)", "bonds_to_the_slab_Å": {"C1–Rh(s)": [2.2], "C3–Rh(s)": [2.18], "C5–Rh(s)": [2.17], "C7–Rh(s)": [2.18], "C9–Rh(s)": [2.2]}, "own_bonds_Å": {"C1–C3": 1.44, "C3–C5": 1.48, "C5–C7": 1.48, "C1–C9": 1.46, "C7–C9": 1.44}, "bader_charge_e": -0.14, "bader_charges_e": {"C1": -0.09, "C3": -0.09, "C5": -0.09, "C7": -0.09, "C9": -0.09}, "work_function_eV": {"clean": 5.15, "with_it": 4.51}, "d_band_centre_of_the_bonded_atoms_when_clean_eV": -1.68, "largest_move_of_a_slab_atom_Å": 0.13, "wavenumbers_cm-1": "106 107 133 308 350 362 566 589 734 760 761 769 772 861 861 917 940 988 1018 1035 1222 1246 1298 1329 1367 3036 3084 3087 3098 3110", "poses_and_their_eV_above_it_on_the_structures_mesh": [["C to 1 Rh (×5)", 0.0], ["C to 1 Rh (×5)", 0.07], ["C to 1 Rh (×4)", 0.31], ["C to 1 Rh (×5)", 0.39]], "structure_Å": "C1 0.00 0.00 2.15; H2 0.96 0.23 2.63; C3 -0.50 -1.31 1.85; H4 -0.01 -2.25 2.14; C5 -1.95 -1.23 1.57; H6 -2.62 -2.05 1.84; C7 -2.32 0.18 1.85; H8 -3.33 0.47 2.14; C9 -1.13 0.92 2.15; H10 -1.10 1.91 2.63; Rh(s) 0.42 -0.50 0.05; Rh(s) -2.03 -1.33 -0.59; Rh(s) -1.71 1.23 0.05"}, "run_times": ["a search for a fragment's poses with the learned potential PET-MAD (82 atoms): 454 s on 16 vCPUs (AMD EPYC).", "relaxations with a learned potential, and not DFT (82 atoms): 20 s on one shared H100.", "rev-vdW-DF2 relaxation of a slab, 6 runs (72 to 82 atoms): 34 to 318 s each on 16 vCPUs (AMD EPYC, Intel Xeon).", "rev-vdW-DF2 single point on a slab, with a search for lower electronic states, 3 runs (72 to 82 atoms): 25 to 363 s each on 16 vCPUs (AMD EPYC).", "r²SCAN+rVV10 single point on a slab, with a search for lower electronic states, 2 runs (72 to 82 atoms): 122 to 162 s each on 16 vCPUs (AMD EPYC).", "optB88-vdW single point on a slab, with a search for lower electronic states, 2 runs (72 to 82 atoms): 38 to 71 s each on 16 vCPUs (AMD EPYC).", "RPBE single point on a slab, with a search for lower electronic states, 2 runs (72 to 82 atoms): 29 to 51 s each on 16 vCPUs (AMD EPYC).", "rev-vdW-DF2 force constants of an adsorbate by finite differences in the DFT code, 2 runs (82 atoms): 606 s each on 16 vCPUs (AMD EPYC)."]}